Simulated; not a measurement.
{"series": "The ions of Co(MeCp)L (L neutral), in the gas", "what_changes": "the ligand L", "about": "These values are gathered from the members' own records, and the series may have further members that aren't given here. A pair of members is compared in the methods that have both. The methods disagree on it if two put it in opposite orders, each by more than any stated margin, and it's otherwise too close to tell if one is within that margin. Signs are counted likewise. A percentage is null where the mean size is within the margin. Agreement between methods doesn't show that they're right.", "quantities": [{"quantity": "the vertical ionisation energy, in eV", "methods_and_checks": ["Single points in PySCF, in a triple-zeta basis with diffuse functions (quadruple zeta for CCSD(T)), on ωB97X-D3(BJ) structures, with a shared spin–orbit shift and, unless the value is vertical, zero-point energy. A member may never have been made. The check that follows covers only the members that are marked as within it. On 24 measured vertical ionisation energies of transition metals' compounds (d⁰ and d¹⁰ halides and oxides, metallocenes and two carbonyls), ωB97M-V is off by a mean of 0.22 eV (2.3%), which passes the limit of 5% that was set beforehand, as do its trends."], "members": [{"member": "Co(MeCp)(chd) (L = chd, 1,3-cyclohexadiene)", "note": "The double hybrid lies 1.35 eV outside the other functionals' range for this value. Either side may be wrong, as where one determinant describes a species badly. In the reference determinant of B2GP-PLYP-D3(BJ), Co(MeCp)(chd)⁺ at the neutral's structure is a mixture of spins (⟨S²⟩ is 1.50, against 0.75 for a pure doublet), which makes B2GP-PLYP-D3(BJ) less sure.", "ωB97M-V": 6.6, "PBE0-D3(BJ)": 6.47, "r²SCAN-D4": 6.58, "B2GP-PLYP-D3(BJ)": 7.95}, {"member": "Co(MeCp)(C4H6) (L = C4H6, butadiene)", "note": "The double hybrid lies 1.29 eV outside the other functionals' range for this value. Either side may be wrong, as where one determinant describes a species badly. In the reference determinant of B2GP-PLYP-D3(BJ), Co(MeCp)(C4H6)⁺ at the neutral's structure is a mixture of spins (⟨S²⟩ is 1.48, against 0.75 for a pure doublet), which makes B2GP-PLYP-D3(BJ) less sure.", "ωB97M-V": 6.7, "PBE0-D3(BJ)": 6.57, "r²SCAN-D4": 6.68, "B2GP-PLYP-D3(BJ)": 7.99}, {"member": "Co(MeCp)(CO) (L = CO, carbonyl)", "note": "It's within the check. In the reference determinant of B2GP-PLYP-D3(BJ), Co(MeCp)(CO) is a mixture of spins (⟨S²⟩ is 2.17, against 2.00 for a pure triplet), which makes B2GP-PLYP-D3(BJ) less sure.", "ωB97M-V": 7.34, "PBE0-D3(BJ)": 7.3, "r²SCAN-D4": 7.42, "B2GP-PLYP-D3(BJ)": 7.81}], "agreement": {"margin": 0.05, "all methods": {"on_each_member's_sign": {"agree": 3, "disagree": 0}, "on_each_pair's_order": {"agree": 0, "disagree": 2, "too_close_to_tell": 1}}, "PBE0-D3(BJ) against ωB97M-V": {"on_each_member's_sign": {"agree": 3, "disagree": 0}, "on_each_pair's_order": {"agree": 3, "disagree": 0}, "mean_difference": -0.1, "mean_absolute_difference_as_percent_of_the_mean_size": 1.5, "mean_absolute_difference_in_changes_between_members_as_percent_of_their_mean_size": 12.2}, "r²SCAN-D4 against ωB97M-V": {"on_each_member's_sign": {"agree": 3, "disagree": 0}, "on_each_pair's_order": {"agree": 3, "disagree": 0}, "mean_difference": 0.0133, "mean_absolute_difference_as_percent_of_the_mean_size": 0.6, "mean_absolute_difference_in_changes_between_members_as_percent_of_their_mean_size": 13.5}, "B2GP-PLYP-D3(BJ) against ωB97M-V": {"on_each_member's_sign": {"agree": 3, "disagree": 0}, "on_each_pair's_order": {"agree": 0, "disagree": 2, "too_close_to_tell": 1}, "mean_difference": 1.04, "mean_absolute_difference_as_percent_of_the_mean_size": 15.1, "mean_absolute_difference_in_changes_between_members_as_percent_of_their_mean_size": 118.9}}}, {"quantity": "the adiabatic ionisation energy, in eV", "methods_and_checks": ["Single points in PySCF, in a triple-zeta basis with diffuse functions (quadruple zeta for CCSD(T)), on ωB97X-D3(BJ) structures, with a shared spin–orbit shift and, unless the value is vertical, zero-point energy. A member may never have been made. Each ion has the lowest form that any start reached. Other isomers weren't searched for, and may lie lower. The check that follows covers only the members that are marked as within it. On 23 measured adiabatic ionisation energies of transition metals' compounds (small oxides, carbonyls, Cp compounds and three monofluorides), ωB97M-V is off by a mean of 0.22 eV (2.9%), which passes the limit of 5% that was set beforehand, as do its trends."], "members": [{"member": "Co(MeCp)(chd) (L = chd, 1,3-cyclohexadiene)", "note": "The double hybrid lies 0.70 eV outside the other functionals' range for this value. Either side may be wrong, as where one determinant describes a species badly. In the reference determinant of B2GP-PLYP-D3(BJ), Co(MeCp)(chd)⁺ is a mixture of spins (⟨S²⟩ is 1.00, against 0.75 for a pure doublet), which makes B2GP-PLYP-D3(BJ) less sure.", "ωB97M-V": 6.15, "PBE0-D3(BJ)": 6.1, "r²SCAN-D4": 6.22, "B2GP-PLYP-D3(BJ)": 6.92}, {"member": "Co(MeCp)(C4H6) (L = C4H6, butadiene)", "note": "The double hybrid lies 1.37 eV outside the other functionals' range for this value. Either side may be wrong, as where one determinant describes a species badly. In the reference determinant of B2GP-PLYP-D3(BJ), Co(MeCp)(C4H6)⁺ is a mixture of spins (⟨S²⟩ is 1.55, against 0.75 for a pure doublet), which makes B2GP-PLYP-D3(BJ) less sure.", "ωB97M-V": 6.31, "PBE0-D3(BJ)": 6.24, "r²SCAN-D4": 6.34, "B2GP-PLYP-D3(BJ)": 7.71}, {"member": "Co(MeCp)(CO) (L = CO, carbonyl)", "note": "It's within the check. The methods disagree on the spin of Co(MeCp)(CO)⁺: the doublet is lower in r²SCAN-D4 and B2GP-PLYP-D3(BJ), by up to 0.31 eV. The relaxed Co(MeCp)(CO)⁺ is taken as the quartet in every method. In the reference determinant of B2GP-PLYP-D3(BJ), Co(MeCp)(CO) is a mixture of spins (⟨S²⟩ is 2.17, against 2.00 for a pure triplet), which makes B2GP-PLYP-D3(BJ) less sure.", "ωB97M-V": 7.06, "PBE0-D3(BJ)": 7.11, "r²SCAN-D4": 7.37, "B2GP-PLYP-D3(BJ)": 7.6}], "agreement": {"margin": 0.05, "all methods": {"on_each_member's_sign": {"agree": 3, "disagree": 0}, "on_each_pair's_order": {"agree": 2, "disagree": 1}}, "PBE0-D3(BJ) against ωB97M-V": {"on_each_member's_sign": {"agree": 3, "disagree": 0}, "on_each_pair's_order": {"agree": 3, "disagree": 0}, "mean_difference": -0.0233, "mean_absolute_difference_as_percent_of_the_mean_size": 0.9, "mean_absolute_difference_in_changes_between_members_as_percent_of_their_mean_size": 13.2}, "r²SCAN-D4 against ωB97M-V": {"on_each_member's_sign": {"agree": 3, "disagree": 0}, "on_each_pair's_order": {"agree": 3, "disagree": 0}, "mean_difference": 0.137, "mean_absolute_difference_as_percent_of_the_mean_size": 2.1, "mean_absolute_difference_in_changes_between_members_as_percent_of_their_mean_size": 30.8}, "B2GP-PLYP-D3(BJ) against ωB97M-V": {"on_each_member's_sign": {"agree": 3, "disagree": 0}, "on_each_pair's_order": {"agree": 2, "disagree": 1}, "mean_difference": 0.903, "mean_absolute_difference_as_percent_of_the_mean_size": 13.9, "mean_absolute_difference_in_changes_between_members_as_percent_of_their_mean_size": 94.5}}}, {"quantity": "the adiabatic electron affinity, in eV", "methods_and_checks": ["Single points in PySCF, in a triple-zeta basis with diffuse functions (quadruple zeta for CCSD(T)), on ωB97X-D3(BJ) structures, with a shared spin–orbit shift and, unless the value is vertical, zero-point energy. A member may never have been made. Each ion has the lowest form that any start reached. Other isomers weren't searched for, and may lie lower. The check that follows covers only the members that are marked as within it. On 36 measured adiabatic electron affinities of transition metals' compounds (mostly oxides and carbonyls, with only two halides), ωB97M-V is off by a mean of 0.20 eV (9.8%), which passes the limit of 12% that was set beforehand, as do its trends."], "members": [{"member": "Co(MeCp)(chd) (L = chd, 1,3-cyclohexadiene)", "note": "The double hybrid lies 0.95 eV outside the other functionals' range for this value. Either side may be wrong, as where one determinant describes a species badly. In the reference determinant of B2GP-PLYP-D3(BJ), Co(MeCp)(chd)⁻ is a mixture of spins (⟨S²⟩ is 1.40, against 0.75 for a pure doublet), which makes B2GP-PLYP-D3(BJ) less sure.", "ωB97M-V": 0.07, "PBE0-D3(BJ)": 0.03, "r²SCAN-D4": -0.13, "B2GP-PLYP-D3(BJ)": -1.08}, {"member": "Co(MeCp)(C4H6) (L = C4H6, butadiene)", "note": "Co(MeCp)(C4H6)⁻ has 2 stretched or broken Co–C bonds (2.84, 3.58 Å). So this value isn't comparable with an intact ion's. The double hybrid lies 0.86 eV outside the other functionals' range for this value. Either side may be wrong, as where one determinant describes a species badly. The quartet of Co(MeCp)(C4H6)⁻ lies too close to its doublet to be sure of its spin. Its own record has more doubts.", "ωB97M-V": 0.21, "PBE0-D3(BJ)": 0.19, "r²SCAN-D4": -0.02, "B2GP-PLYP-D3(BJ)": -0.88}, {"member": "Co(MeCp)(CO) (L = CO, carbonyl)", "note": "In the reference determinant of B2GP-PLYP-D3(BJ), Co(MeCp)(CO) is a mixture of spins (⟨S²⟩ is 2.17, against 2.00 for a pure triplet), which makes B2GP-PLYP-D3(BJ) less sure. In ωB97M-V, Co(MeCp)(CO)⁻ is a mixture of spins (⟨S²⟩ is 0.94, against 0.75 for a pure doublet), and no energy is corrected for that.", "ωB97M-V": 0.8, "PBE0-D3(BJ)": 0.77, "r²SCAN-D4": 1.02, "B2GP-PLYP-D3(BJ)": 0.36}], "agreement": {"margin": 0.05, "all methods": {"on_each_member's_sign": {"agree": 1, "disagree": 2}, "on_each_pair's_order": {"agree": 3, "disagree": 0}}, "PBE0-D3(BJ) against ωB97M-V": {"on_each_member's_sign": {"agree": 2, "disagree": 0, "too_close_to_tell": 1}, "on_each_pair's_order": {"agree": 3, "disagree": 0}, "mean_difference": -0.03, "mean_absolute_difference_as_percent_of_the_mean_size": 8.3, "mean_absolute_difference_in_changes_between_members_as_percent_of_their_mean_size": 2.7}, "r²SCAN-D4 against ωB97M-V": {"on_each_member's_sign": {"agree": 1, "disagree": 1, "too_close_to_tell": 1}, "on_each_pair's_order": {"agree": 3, "disagree": 0}, "mean_difference": -0.07, "mean_absolute_difference_as_percent_of_the_mean_size": 60.2, "mean_absolute_difference_in_changes_between_members_as_percent_of_their_mean_size": 61.6}, "B2GP-PLYP-D3(BJ) against ωB97M-V": {"on_each_member's_sign": {"agree": 1, "disagree": 2}, "on_each_pair's_order": {"agree": 3, "disagree": 0}, "mean_difference": -0.893, "mean_absolute_difference_as_percent_of_the_mean_size": 248.1, "mean_absolute_difference_in_changes_between_members_as_percent_of_their_mean_size": 97.3}}}, {"quantity": "the peak of the total cross section for ionisation by electrons, in Å²", "methods_and_checks": ["The binary-encounter-Bethe (BEB) model, on PySCF's Hartree–Fock orbitals with its threshold moved to DFT's ionisation energy, or on G₀W₀'s levels from ωB97X-D3(BJ). Both have core potentials beyond Ne. On 1 measured peak cross section of a transition metal's compound, BEB on Hartree–Fock's levels is off by 0.30 Å² (2.0%), but that is too few to judge."], "members": [{"member": "Co(MeCp)(chd) (L = chd, 1,3-cyclohexadiene)", "BEB on Hartree–Fock's levels": 29.7, "BEB on G₀W₀'s levels": 35.3}, {"member": "Co(MeCp)(C4H6) (L = C4H6, butadiene)", "BEB on Hartree–Fock's levels": 25.2, "BEB on G₀W₀'s levels": 29.8}, {"member": "Co(MeCp)(CO) (L = CO, carbonyl)", "note": "Hartree–Fock's electronic state is only partly like DFT's, so the sum on its levels is rougher than usual. In the reference determinant of B2GP-PLYP-D3(BJ), Co(MeCp)(CO) is a mixture of spins (⟨S²⟩ is 2.17, against 2.00 for a pure triplet), which makes B2GP-PLYP-D3(BJ) less sure.", "BEB on Hartree–Fock's levels": 18.4, "BEB on G₀W₀'s levels": 21.8}], "agreement": {"BEB on G₀W₀'s levels against BEB on Hartree–Fock's levels": {"on_each_member's_sign": {"agree": 3, "disagree": 0}, "on_each_pair's_order": {"agree": 3, "disagree": 0}, "mean_difference": 4.53, "mean_absolute_difference_as_percent_of_the_mean_size": 18.6, "mean_absolute_difference_in_changes_between_members_as_percent_of_their_mean_size": 19.5}}}, {"quantity": "the mean static electronic polarisability, in Å³", "methods_and_checks": ["ωB97M-V without its VV10 term, in PySCF, with all electrons in x2c-TZVPPall and diffuse functions. The polarisability is the electronic part alone, from the dipole in small static fields. The check that follows covers only the members that are marked as within it. On 16 measured polarisabilities (of hydrides, halides, three metallocenes and OsO4), ωB97M-V is off by a mean of 0.31 Å³ (3.6%), which passes the limit of 6% that was set beforehand, as do its trends."], "members": [{"member": "Co(MeCp)(chd) (L = chd, 1,3-cyclohexadiene)", "ωB97M-V": 23.0}, {"member": "Co(MeCp)(C4H6) (L = C4H6, butadiene)", "ωB97M-V": 20.2}, {"member": "Co(MeCp)(CO) (L = CO, carbonyl)", "note": "In the reference determinant of B2GP-PLYP-D3(BJ), Co(MeCp)(CO) is a mixture of spins (⟨S²⟩ is 2.17, against 2.00 for a pure triplet), which makes B2GP-PLYP-D3(BJ) less sure.", "ωB97M-V": 16.2}]}]}